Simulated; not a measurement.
{"formula": "CoMoPoO6", "space_group": "P2_12_12", "property": "band gap", "method": {"name": "HSE06, without phonons or spin–orbit coupling, but for the values that name the coupling", "program": "dft", "known_error": "In our tests on 44 magnetic insulators of 3d metals, HSE06 missed the measured gap, mostly an edge of absorption, by 0.7 eV on average, and was usually too wide."}, "notes": ["Excitations within a partly filled d shell can absorb light far below this gap.", "That is with the moments along c, and is only an estimate, since a magnet's band edges may be other states in the two methods.", "Coordinates of k are in the reciprocal axes of the conventional cell.", "The remaining notes are on the crystal's structure and ground state.", "Nearly all the compounds of Po from which the hull is built are copies of like elements' compounds, so a missing competing phase is likelier than usual.", "r²SCAN+U+rVV10 can choose the wrong magnetic order, or give one to a crystal that really has none."], "structure": {"cell": {"a": 5.109, "b": 5.3, "c": 8.596}, "sites": [["Co", "2a", 0, 0, 0.0213], ["Mo", "2b", 0, 0.5, 0.6935], ["Po", "2b", 0, 0.5, 0.2665], ["O", "4c", 0.1539, 0.7076, 0.5677], ["O", "4c", 0.2303, 0.3099, 0.1136], ["O", "4c", 0.246, 0.8213, 0.2042]], "relaxed_in": "r²SCAN+U+rVV10 (U = 2.3 eV on Co and 2.7 eV on Mo)", "starting_structure": "a guess, made by putting other elements into another crystal's structure, with its cell estimated from like compounds, by learned potentials and a fit to DFT's volumes"}, "values": {"band_gap_eV": 3.03, "gap_type": "indirect", "valence_top_at": "Γ", "conduction_bottom_at": "zone-boundary point k = (0.5, 0, 0.5)", "least_direct_gap_eV": 3.24, "least_direct_gap_at": "zone-boundary point k = (0.5, 0, 0)", "band_gap_with_spin_orbit_eV": 2.95, "sizes_of_the_largest_moments_within_atomic_spheres_μB": {"Co": 2.62}}, "ground_state": {"method": "r²SCAN+U+rVV10", "program": "dft", "energy_above_hull_meV_per_atom": 32, "band_gap_eV": 2.29, "band_gap_with_spin_orbit_eV": 2.21, "magnetic_order": "antiferromagnetic"}, "notes_on_the_results": {"notes": ["The gap with spin–orbit coupling is HSE06's, less the 0.08 eV that the coupling takes from the gap in r²SCAN+U+rVV10 on this structure."]}, "run_times": {"this_property": ["HSE06 single point with band energies (18 atoms, 32 k-points, bands at 2 k-points, spin-polarised): 97 s on 16 vCPUs (Intel Xeon)."]}}